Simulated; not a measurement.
{"formula": "HfTiNiRh", "space_group": "F-43m", "property": "Bader charges", "method": {"name": "r²SCAN, with Bader's analysis of the density", "program": "our DFT code", "known_error": "In our tests on over 100 crystals, our DFT code's and VASP's mean charges of an element differed by 0.01 e in the median, and by about 0.3 e at most, in perchlorates, where our DFT code's match a calculation with all the electrons."}, "notes": ["A Bader charge is not an oxidation state: in a salt it's usually smaller, and in an alloy it also counts how the atoms share the space.", "Our own script averages the atoms' charges, and gives any maximum of the density on a bond between two like atoms of a non-metal or metalloid to those atoms.", "Electrons between the atoms, as in an electride, count as an atom's unless the density has a maximum there.", "The values leave out spin–orbit coupling."], "structure": {"cell": {"a": 6.27}, "sites": [["Hf", "4a", 0, 0, 0], ["Ti", "4b", 0.5, 0.5, 0.5], ["Ni", "4c", 0.25, 0.25, 0.25], ["Rh", "4d", 0.75, 0.75, 0.75]], "relaxed_in": "r²SCAN", "starting_structure": "a calculated one from the Alexandria database"}, "values": {"mean_charges_e": {"Hf": 1.54, "Ti": 1.38, "Ni": -1.08, "Rh": -1.85}, "mean_basin_volumes_Å3": {"Hf": 13.3, "Ti": 10.3, "Ni": 16.3, "Rh": 21.8}}, "ground_state": {"method": "r²SCAN", "program": "our DFT code", "energy_above_hull_meV_per_atom": 118, "magnetic_order": "none"}, "run_times": {"this_property": ["Our DFT code, r²SCAN single point with Bader charges (4 atoms, 15×15×15 k-mesh): 27 s on 4 vCPUs (Intel Xeon)."]}}